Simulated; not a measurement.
{"formula": "C10H12O3", "space_group": "P-1", "property": "electric field gradients and quadrupole couplings", "method": {"name": "r²SCAN+rVV10", "program": "dft", "known_error": "In our tests on 74 crystals, 83 quadrupole couplings of various elements lay typically 10% from the measured ones, and within 25% four times in five, though small ones can be far off."}, "notes": ["The gradients are for atoms at rest. Vzz is the tensor's principal value of largest size. A coupling is the size of eQVzz/h, for the isotope's tabulated quadrupole moment Q (Stone, IAEA, INDC(NDS)-0833, 2021). A site's number counts its element's sites in the structure's order.", "Our tests had no ²H. Where water or a CH₃, NH₃ or NH₄ group turns, a measured coupling is an average, and can be far smaller.", "The remaining notes are on the crystal's structure and ground state.", "In a crystal of molecules, the gap in r²SCAN+rVV10 was typically 35 to 45% narrower than by G₀W₀ in our tests."], "structure": {"cell": {"a": 6.613, "b": 6.734, "c": 10.554, "alpha": 72.62, "beta": 83.16, "gamma": 67.98}, "sites": [["C", "2i", 0.0286, 0.3034, 0.4106], ["C", "2i", 0.2057, 0.5965, 0.5508], ["C", "2i", 0.2229, 0.8086, 0.1524], ["C", "2i", 0.2714, 0.7122, 0.8238], ["C", "2i", 0.307, 0.403, 0.2771], ["C", "2i", 0.3279, 0.3118, 0.941], ["C", "2i", 0.3431, 0.8761, 0.7412], ["C", "2i", 0.3751, 0.5706, 0.1913], ["C", "2i", 0.4097, 0.489, 0.8568], ["C", "2i", 0.4466, 0.1805, 0.3114], ["H", "2i", 0.0404, 0.1755, 0.3628], ["H", "2i", 0.0556, 0.8222, 0.1804], ["H", "2i", 0.1258, 0.2198, 0.5014], ["H", "2i", 0.1061, 0.756, 0.8634], ["H", "2i", 0.1537, 0.3821, 0.9612], ["H", "2i", 0.23, 0.8806, 0.0452], ["H", "2i", 0.237, 0.0499, 0.7156], ["H", "2i", 0.2677, 0.9107, 0.1995], ["H", "2i", 0.3538, 0.1834, 0.8908], ["H", "2i", 0.3946, 0.0523, 0.3786], ["H", "2i", 0.4132, 0.2288, 0.0358], ["H", "2i", 0.4349, 0.6817, 0.4471], ["O", "2i", 0.0976, 0.4717, 0.3255], ["O", "2i", 0.2737, 0.7478, 0.4691], ["O", "2i", 0.3179, 0.3985, 0.5909]], "relaxed_in": "r²SCAN+rVV10", "starting_structure": "a measured one from the Crystallography Open Database"}, "values": {"sites": {"C1": {"Vzz_1e21_V_per_m2": 3.76, "asymmetry": 0.28}, "C2": {"Vzz_1e21_V_per_m2": 4.01, "asymmetry": 0.76}, "C3": {"Vzz_1e21_V_per_m2": 0.78, "asymmetry": 0.78}, "C4": {"Vzz_1e21_V_per_m2": 2.15, "asymmetry": 0.36}, "C5": {"Vzz_1e21_V_per_m2": -3.6, "asymmetry": 0.4}, "C6": {"Vzz_1e21_V_per_m2": 0.67, "asymmetry": 0.27}, "C7": {"Vzz_1e21_V_per_m2": 2.92, "asymmetry": 0.14}, "C8": {"Vzz_1e21_V_per_m2": 1.86, "asymmetry": 0.46}, "C9": {"Vzz_1e21_V_per_m2": 2.91, "asymmetry": 0.27}, "C10": {"Vzz_1e21_V_per_m2": 1.84, "asymmetry": 0.36}, "H1": {"Vzz_1e21_V_per_m2": 2.6, "asymmetry": 0.09, "isotope": "2H", "quadrupole_coupling_size_MHz": 0.18, "highest_NQR_line_MHz": 0.139}, "H2": {"Vzz_1e21_V_per_m2": 2.86, "asymmetry": 0.03, "isotope": "2H", "quadrupole_coupling_size_MHz": 0.198, "highest_NQR_line_MHz": 0.15}, "H3": {"Vzz_1e21_V_per_m2": 2.58, "asymmetry": 0.08, "isotope": "2H", "quadrupole_coupling_size_MHz": 0.178, "highest_NQR_line_MHz": 0.137}, "H4": {"Vzz_1e21_V_per_m2": 2.89, "asymmetry": 0.08, "isotope": "2H", "quadrupole_coupling_size_MHz": 0.199, "highest_NQR_line_MHz": 0.153}, "H5": {"Vzz_1e21_V_per_m2": 2.85, "asymmetry": 0.04, "isotope": "2H", "quadrupole_coupling_size_MHz": 0.197, "highest_NQR_line_MHz": 0.15}, "H6": {"Vzz_1e21_V_per_m2": 2.78, "asymmetry": 0.03, "isotope": "2H", "quadrupole_coupling_size_MHz": 0.192, "highest_NQR_line_MHz": 0.146}, "H7": {"Vzz_1e21_V_per_m2": 2.84, "asymmetry": 0.05, "isotope": "2H", "quadrupole_coupling_size_MHz": 0.196, "highest_NQR_line_MHz": 0.15}, "H8": {"Vzz_1e21_V_per_m2": 2.76, "asymmetry": 0.03, "isotope": "2H", "quadrupole_coupling_size_MHz": 0.191, "highest_NQR_line_MHz": 0.145}, "H9": {"Vzz_1e21_V_per_m2": 2.77, "asymmetry": 0.04, "isotope": "2H", "quadrupole_coupling_size_MHz": 0.191, "highest_NQR_line_MHz": 0.145}, "H10": {"Vzz_1e21_V_per_m2": 2.94, "asymmetry": 0.1, "isotope": "2H", "quadrupole_coupling_size_MHz": 0.203, "highest_NQR_line_MHz": 0.157}, "H11": {"Vzz_1e21_V_per_m2": 2.75, "asymmetry": 0.02, "isotope": "2H", "quadrupole_coupling_size_MHz": 0.19, "highest_NQR_line_MHz": 0.144}, "H12": {"Vzz_1e21_V_per_m2": 2.15, "asymmetry": 0.2, "isotope": "2H", "quadrupole_coupling_size_MHz": 0.149, "highest_NQR_line_MHz": 0.119}, "O1": {"Vzz_1e21_V_per_m2": 17.7, "asymmetry": 0.73, "Vzz_axis": "at 33° to its shortest bond (to C)", "isotope": "17O", "quadrupole_coupling_size_MHz": 10.9, "highest_NQR_line_MHz": 3.02}, "O2": {"Vzz_1e21_V_per_m2": 12.4, "asymmetry": 0.21, "Vzz_axis": "at 46° to the line to its nearest atom, an H", "isotope": "17O", "quadrupole_coupling_size_MHz": 7.7, "highest_NQR_line_MHz": 2.29}, "O3": {"Vzz_1e21_V_per_m2": -12.7, "asymmetry": 0.36, "Vzz_axis": "at 86° to its shortest bond (to C)", "isotope": "17O", "quadrupole_coupling_size_MHz": 7.87, "highest_NQR_line_MHz": 2.31}}}, "ground_state": {"method": "r²SCAN+rVV10", "program": "dft", "energy_above_hull_meV_per_atom": 153, "magnetic_order": "none"}, "notes_on_the_results": {"notes": ["By Löwdin's projections, O1's p orbital along the axis of Vzz holds 1.25 electrons, and the two across it 1.73 each on average; O2's p orbital along the axis of Vzz holds 1.37 electrons, and the two across it 1.73 each on average; O3's p orbital along the axis of Vzz holds 1.79 electrons, and the two across it 1.49 each on average. These counts move charge from anions to cations, so they compare only between sites with like neighbours, and to about 0.03 electron. In our tests such counts followed large changes of a gradient, but not always those of about 10%.", "The remaining notes are on the crystal's structure and ground state.", "Its volume ends 6% smaller than in the measured structure from which it began. The calculation leaves out thermal and zero-point expansion."]}, "run_times": {"this_property": ["r²SCAN+rVV10 single point with electric field gradients (50 atoms, 120 k-points): 23 s on 16 vCPUs (AMD EPYC).", "r²SCAN+rVV10 single point (50 atoms, 120 k-points): 33 s on 16 vCPUs (AMD EPYC).", "Together these used 15 vCPU-minutes."]}}